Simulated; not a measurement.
{"formula": "PtSi", "space_group": "I4/mcm", "property": "optical response and colour of a metal", "method": {"name": "r²SCAN", "program": "dft", "known_error": "In our tests on 21 metals, its reflectance near 633 nm missed the measured one by 4 percentage points in the median, but by 19 to 28 in copper, TiN and AuAl₂, and in an earlier test by 38 in VN."}, "notes": ["The spectrum is that of independent particles, without local fields or spin–orbit coupling. The free electrons' damping isn't calculated, but taken as 0.1 eV. The transitions between bands are smeared by 0.1 eV, and their lifetimes, which would smooth peaks and dips, are left out.", "A reflectance is a flat surface's at normal incidence, and the colour is that of its mirror reflection in daylight. They and ε are means over polarisations. The film is free-standing and has that mean ε, and the sunlight is AM1.5G. The sphere is far smaller than the wavelength, and a value for a range is a mean over photon energy.", "The lowest plasmon is taken as the first energy at which ε₁ rises through zero with an ε₂ under 2, or under 5 if that zero is sharp. The strongest peak of energy loss can lie far higher."], "structure": {"cell": {"a": 8.234, "c": 4.628}, "sites": [["Pt", "8h", 0.1756, 0.6756, 0], ["Si", "8h", 0.3866, 0.8866, 0]], "relaxed_in": "r²SCAN", "starting_structure": "a calculated one from the Alexandria database"}, "values": {"unscreened_plasma_energy_of_free_electrons_eV": 3.18, "least_unscreened_plasma_energy_over_polarisations_eV": 2.67, "polarisation_of_plasmon_and_onset": "along c", "lowest_plasmon_eV": 1.5, "interband_onset_eV": null, "width_of_clear_window_above_plasmon_eV": 0.0, "reflectance_percent": {"450 nm": 42, "550 nm": 34, "633 nm": 27, "650 nm": 26}, "permittivity_at_633_nm": {"ε1": 9.3, "ε2": 3.4}, "interband_ε2": {"0.5 eV": 24, "0.75 eV": 21, "1 eV": 16, "1.25 eV": 7.7, "1.5 eV": 4.2, "2 eV": 3.4, "3 eV": 16, "5 eV": 8.0}, "colour_CIELAB": {"L*": 64, "a*": -3, "b*": -10, "C*": 11}, "sunlight_absorbed_by_an_opaque_piece_percent": 61, "daylight_through_a_10_nm_film_percent": 49, "width_of_hyperbolic_range_eV": 0.0, "absorption_of_a_small_sphere_in_water_um2_per_um3": {"400 to 700 nm": 6.2, "700 to 1350 nm": 11}, "mean_interband_ε2_from_800_to_2500_nm": 14}, "measured": ["Measured on PtSi (Pnma): plasma energy 3.69 eV (film, IR ellipsometry)."], "ground_state": {"method": "r²SCAN", "program": "dft", "energy_above_hull_meV_per_atom": 88, "magnetic_order": "none"}, "notes_on_the_results": {"notes": ["The free electrons' plasma energy is 3.18 eV (2.7 across c and 4.0 along c). The plasmon is given for light polarised along c, where the crystal conducts best. With the transitions between bands, the lowest plasmon lies at 1.50 eV, where that polarisation's ε₁ rises through zero and ε₂, with the free electrons' part, is 3.6. With such a loss a zero counts only if its width is under a fifth of its energy, and this one's width is 0.23 eV, which depends on the assumed damping. By axis, the lowest plasmons are: none under 8 eV (a zero at 1.21 eV is too damped) across c and 1.50 eV along c.", "Up to 8 eV, the mean ε₂ of the transitions between bands has a local peak of 17 at 3.1 eV. For light polarised along c, the ε₂ of the transitions between bands is already over 1 at 0.3 eV, the lowest energy that is looked at, so no onset is given. It is over 1 at the plasmon, so no clear window, in which it would stay under 1, opens there.", "At 633 nm, depending on the polarisation, it reflects 26% across c and 30% along c, a contrast of 3 points by the unrounded values.", "Between 0.5 and 5 eV, a small sphere of it in water absorbs with its most prominent peak at 1.42 eV, where its cross-section for each volume is 19 μm² per μm³ and ε is −2.9 + 4.5i for the polarisation that absorbs most. By 5 eV that cross-section has risen further, to 57. The sphere's plasmon needs ε₁ near −3.5 and a small ε₂.", "From 4.53 eV to 5.36 eV, ε₁ is negative for one polarisation and positive for another, and that is the widest of several such stretches. But to count as hyperbolic it has to be larger in size than ε₂ in both, and no such range is 0.05 eV wide. Within that stretch it comes nearest at 5.20 eV, where ε is 0.53 + 7.3i across c and −1.7 + 8.0i along c.", "The remaining notes are on the crystal's structure and ground state.", "The crystal lies 88 meV per atom above another structure of this formula, a measured one (COD 2106969) in space group Pnma."]}, "run_times": {"this_property": ["r²SCAN single point with independent-particle optics (8 atoms, 384 k-points, 66 empty bands): 12 min on 4 vCPUs (AMD EPYC)."]}}